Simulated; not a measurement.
{"formula": "LiBa3Ru2O9", "space_group": "Cmcm", "property": "surface energy and band edges", "of": {"face": "(0 0 1)", "terminations": ["Li, with BaO3 at 1.22 Å beneath it as cut", "BaO3, with Ru at 0.92 Å beneath it as cut"]}, "method": {"name": "r²SCAN on a slab, with HSE06 for the band edges that are marked so", "program": "dft", "known_error": "Magnets with a gap are untested, and on ten faces of other crystals ionisation energies were on average 0.8 eV too low in r²SCAN and 0.4 eV off in HSE06, and up to 1.7 and 1.1 too low."}, "notes": ["The slab was started in the crystal's magnetic order, and no other was tried at the face.", "The band edges given are the crystal's own.", "The surface stress is rough: in our test on one face of a metal, it went from 0.8 to 1.9 N/m with the mesh and the thickness.", "The moments are sizes, for each element's outermost atoms, however deep those lie. Each is within a sphere whose radius is about 0.4 of its atom's shortest bond, so a change in that bond at the face changes the value by that alone.", "The cut breaks 20.6 Ba–O (2.82 to 3.01 Å) and 10.3 Li–O (2.08 to 2.20 Å) bonds per nm², for the two new faces together.", "The slab's two sides differ, so its energy and stress are their means, and any pair of numbers is in the order of the terminations.", "The slab's atoms weren't shaken in DFT, so any distortion that orders the orbitals at the face may have been missed. In our tests with a U on six faces whose ions have a choice of orbitals, shaking lowered two surface energies, by 12 and 23%.", "The slab is bare and stoichiometric. A learned potential (PET-OMat) chose its cut and starting positions, from which r²SCAN relaxed it, with its middle held. A reconstruction may have been missed.", "The remaining notes are on the crystal's structure and ground state.", "r²SCAN can choose the wrong magnetic order, or give one to a crystal that really has none."], "caution": "Some of these results are doubtful; see the notes after them.", "structure": {"cell": {"a": 5.774, "b": 10.067, "c": 14.117}, "sites": [["Li", "4a", 0, 0, 0], ["Ba", "4c", 0, 0.0129, 0.25], ["Ba", "8f", 0, 0.325, 0.5905], ["Ru", "8f", 0, 0.3452, 0.1514], ["O", "4c", 0, 0.4952, 0.25], ["O", "8f", 0, 0.1854, 0.083], ["O", "8g", 0.2212, 0.2692, 0.25], ["O", "16h", 0.2418, 0.4207, 0.0856]], "relaxed_in": "r²SCAN", "starting_structure": "a measured one from the Crystallography Open Database", "slab": {"atoms": 120, "thickness_A": 28.2, "surface_cell": {"a": 5.77, "b": 10.07, "gamma": 90.0}}}, "values": {"mean_surface_energy_J_per_m2": 0.59, "ionisation_energy_eV": [3.96, 4.53], "electron_affinity_eV": [3.79, 4.36], "ionisation_energy_hse06_eV": [4.68, 5.24], "electron_affinity_hse06_eV": [4.15, 4.7], "work_function_eV": [3.87, 4.44], "mean_tensile_surface_stress_averaged_over_directions_N_per_m": 0.1, "outer_atoms_move_out_from_slab_middle_A": [{"Li": -0.56}, {"Ba": -0.14, "O": -0.07}], "moment_within_spheres_of_topmost_atoms_μB": [{"Ru": 1.35}, {"Ru": 0.77}], "their_moment_within_spheres_in_the_crystal_μB": [{"Ru": 1.13}, {"Ru": 1.13}]}, "ground_state": {"method": "r²SCAN", "program": "dft", "energy_above_hull_meV_per_atom": 0, "magnetic_order": "antiferromagnetic", "kind_of_order_is_decided_in_this_method": false}, "notes_on_the_results": {"notes": ["The slab has next to no gap. That may be because its faces have states of their own or charge passes between them, but also because its d or f electrons have filled other orbitals than in the crystal, so all its values are doubtful.", "HSE06 was run on a mesh that is coarse for a slab with no gap, so its band edges are less sure.", "Another cut of this face gives 0.59 J/m².", "The remaining notes are on the crystal's structure and ground state.", "The crystal's relaxation began in space group P6_3/mmc with 30 atoms in the primitive cell, and didn't keep that symmetry.", "The magnetic order is undecided, since the states that were compared may fill their orbitals differently.", "Against the structure on which the magnetic orders were first compared, the lowest one's relaxation shifts atoms by up to 0.13 Å.", "Without a U, the gap in r²SCAN of a compound with moments on an open d shell can be several times too narrow.", "The ground state leaves out spin–orbit coupling, which is strong on Ru, and can change or remove the moments, and with them the order and any gap."]}, "run_times": {"this_property": ["The learned potential PET-OMat, first guess at the structure, which DFT may not use (60 atoms): 18 s on 4 vCPUs (AMD EPYC).", "The learned potential PET-OMat, screening and relaxations of candidate slabs, 6 runs: from 12 s (at most 96 atoms) to 17 min (at most 200 atoms, 9 faces) on 16 vCPUs, summing to 28 min.", "r²SCAN single point, 11 runs (spin-polarised): from 23 s (60 atoms, 45 k-points) to 28 min (120 atoms, 60 k-points, cell with vacuum) on 16 vCPUs, summing to 83 min.", "r²SCAN single point, 4 runs (60 atoms, spin-polarised): from 7 s (300 k-points) to 11 s (60 k-points, cell with vacuum) on one H100 GPU, summing to 35 s.", "r²SCAN single point, 4 runs (spin-polarised, cell with vacuum): from 26 min (180 atoms, 40 k-points) to 61 min (240 atoms, 20 k-points) on 32 vCPUs (Intel Xeon), summing to 2.4 h.", "r²SCAN relaxation in a fixed cell, 9 runs (spin-polarised, cell with vacuum): from 83 s (60 atoms, 12 k-points, 9 steps) to 18 min (120 atoms, 28 k-points, 9 steps) on 16 vCPUs, summing to 88 min.", "r²SCAN relaxation in a fixed cell, 3 runs (spin-polarised, cell with vacuum): from 14 min (180 atoms, 21 k-points, 7 steps) to 58 min (240 atoms, 12 k-points, 8 steps) on 32 vCPUs (Intel Xeon), summing to 1.8 h.", "r²SCAN single point with band energies, 4 runs (spin-polarised): from 20 s (60 atoms, 8 k-points, bands at 1 k-point) to 15 min (120 atoms, 60 k-points, bands at 18 k-points, cell with vacuum) on 16 vCPUs (AMD EPYC), summing to 29 min.", "HSE06 single point with band energies, 3 runs (60 atoms, 8 k-points, spin-polarised): from 40 s (bands at 3 k-points) to 1.7 min (bands at 4 k-points) on 32 vCPUs (AMD EPYC), summing to 3.7 min.", "PBEsol+U single point, 6 runs (60 atoms, 4 k-points, spin-polarised): 19 to 31 s each on 4 vCPUs (AMD EPYC), summing to 2.5 min.", "PBEsol+U search for the lowest filling of the orbitals (60 atoms, 4 k-points, spin-polarised, light settings): 3.2 min on 16 vCPUs (AMD EPYC).", "HSE06 single point, 2 runs (60 atoms, 8 k-points, spin-polarised, cell with vacuum): 11 to 22 min each on 16 vCPUs.", "HSE06 single point (120 atoms, 8 k-points, spin-polarised, cell with vacuum): 51 min on 32 vCPUs (Intel Xeon).", "Together these used 232 vCPU-hours and 35 s of an H100.", "These runs were for 4 cuts of its faces together."]}}